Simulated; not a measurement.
{"formula": "BaCaAgF7", "space_group": "P2_1/c", "property": "relaxed structure and formation energy", "method": {"name": "r²SCAN", "program": "dft", "known_error": "On oxides and halides in our tests, it missed measured formation enthalpies by 0.07 eV per atom and volumes by 1% on average. Its competing phases and elements may have used any of our builds. Put on one zero, their energies agreed within 0.13 meV per atom in nine of ten, but about one magnetic run in fifty ended in another state."}, "notes": ["DFT took every step of the relaxation. No distortion of lower symmetry was looked for, except any that an order of spins or orbitals brings, so the crystal may be unstable against one.", "The hull is built from a list of measured and predicted phases of these elements, in the same method. Most of those were relaxed by a learned potential and then loosely by DFT, which in a few left the potential's cell as it was.", "In our tests the cohesive energies of 22 transition metals missed by 0.4 eV per atom on average, and a compound carries its elements' errors in proportion.", "A label such as F1 counts that element's sites, in the structure's order.", "The formation energy is relative to fcc Ag, bcc Ba, fcc Ca and F₂ molecules.", "r²SCAN can choose the wrong magnetic order, or give one to a crystal that really has none."], "caution": "Some of these results are doubtful; see the notes after them.", "values": {"formation_energy_eV_per_atom": -2.989, "energy_above_hull_meV_per_atom": 48, "cohesive_energy_eV_per_atom": 4.3, "band_gap_eV": 1.25, "gap_is_direct": true, "least_direct_gap_eV": 1.25, "density_g_per_cm3": 4.64, "volume_Å3_per_atom": 14.95, "magnetic_order": "antiferromagnetic", "kind_of_order_is_decided_in_this_method": true, "net_moment_μB_per_formula_unit": 0.0, "dimensions_of_bonding": 3, "is_polar": false, "nearest_neighbours_Å": {"Ag–F": 2.06, "Ca–F": 2.2, "Ba–F": 2.6}, "neighbours": {"Ag": "6 F at 2.06 to 2.11 Å [AgF₆ octahedron, angles 81 to 104°]", "Ba": "10 F at 2.60 to 3.27 Å [1 more F at 3.40 Å]", "Ca": "7 F at 2.20 to 2.44 Å", "F1 and F7": "1 Ag at 2.09 to 2.11 Å, 1 Ca at 2.29 to 2.43 Å and 2 Ba at 2.92 to 3.27 Å", "F2": "1 Ag at 2.06 Å and 2 Ba at 2.69 and 2.71 Å", "F3 and F4": "1 Ag at 2.07 to 2.08 Å, 1 Ca at 2.26 to 2.37 Å and 1 Ba at 2.78 to 2.88 Å", "F5": "1 Ag at 2.08 Å and 2 Ca at 2.28 and 2.44 Å", "F6": "1 Ca at 2.20 Å and 2 Ba at 2.60 and 2.61 Å"}, "shortest_distances_of_other_pairs_Å": {"Ag–Ca": 3.39, "Ag–Ba": 3.85, "Ca–Ca": 3.95}, "lowest_mixture_of_other_formulas": [{"formula": "BaAg2F8", "space_group": "I-4", "share_of_atoms": 0.55, "formation_energy_eV_per_atom": -2.065, "structure_is_by_analogy": true}, {"formula": "CaF2", "space_group": "Fm-3m", "share_of_atoms": 0.3, "formation_energy_eV_per_atom": -4.245, "structure_is_from": "the Materials Project"}, {"formula": "BaF2", "space_group": "Fm-3m", "share_of_atoms": 0.15, "formation_energy_eV_per_atom": -4.183, "structure_is_from": "the Materials Project"}], "energy_above_that_mixture_meV_per_atom": 48}, "structure": {"cell": {"a": 5.693, "b": 10.957, "c": 9.591, "beta": 91.37}, "sites": [["Ag", "4e", 0.1944, 0.1558, 0.2957], ["Ba", "4e", 0.2743, 0.6525, 0.5224], ["Ca", "4e", 0.2943, 0.072, 0.6409], ["F", "4e", 0.0017, 0.1941, 0.7239], ["F", "4e", 0.0835, 0.0536, 0.1269], ["F", "4e", 0.1113, 0.6088, 0.1021], ["F", "4e", 0.2844, 0.2387, 0.4829], ["F", "4e", 0.3442, 0.4925, 0.8994], ["F", "4e", 0.4125, 0.0169, 0.8519], ["F", "4e", 0.4958, 0.2455, 0.2245]], "relaxed_in": "r²SCAN", "before_relaxation": {"source": "a calculated one from the Materials Project", "space_group": "P2_1/c", "cell": {"a": 5.911, "b": 10.618, "c": 10.192, "beta": 91.89}, "sites": [["Ag", "4e", 0.1906, 0.1215, 0.3101], ["Ba", "4e", 0.2711, 0.6679, 0.5033], ["Ca", "4e", 0.2936, 0.0898, 0.6813], ["F", "4e", 0.0011, 0.2178, 0.7427], ["F", "4e", 0.062, 0.0316, 0.1375], ["F", "4e", 0.1193, 0.5834, 0.0988], ["F", "4e", 0.2902, 0.2102, 0.4904], ["F", "4e", 0.3489, 0.5458, 0.8775], ["F", "4e", 0.4155, 0.0346, 0.877], ["F", "4e", 0.483, 0.214, 0.2362]]}}, "notes_on_the_results": {"notes": ["The crystal's relaxation moved far from the starting structure.", "Through its 6 F, Ag shares edges with 3 Ba and 2 Ca, and corners with 2 Ba and 2 Ca. Through its 10 F, Ba shares edges with 3 Ag, 4 Ba and 2 Ca, and corners with 2 Ag and 4 Ca. Through its 7 F, Ca shares edges with 2 Ag, 2 Ba and 1 Ca, and corners with 2 Ag and 4 Ba.", "Started from a learned potential's guess instead, DFT ends with 40 of the 40 atoms over 0.15 Å from the places that are given, by up to 0.38 Å for F, in a cell that is strained by up to 7%, and with other spins. That is 338 meV higher for all 40 atoms together, though on another k-mesh.", "Another structure of this formula, one from the Materials Project in space group P2_1/c too but with its atoms arranged differently, lies 8 meV per atom above the crystal.", "The band gap is direct, at the zone-boundary point k = (0.5, 0, 0). The conduction bands are as low at the zone-boundary point k = (0.5, 0.5, 0), to within 0.01 eV. Here k is in the reciprocal axes of the conventional cell.", "Without a U, the gap in r²SCAN of a compound with moments on an open d shell can be several times too narrow."]}, "run_times": {"relaxation_and_ground_state": ["The learned potential PET-MAD, first guess at the structure, which DFT may not use (40 atoms): 17 s on 4 vCPUs (AMD EPYC).", "r²SCAN single point, 20 runs: from 11 s (40 atoms, 16 k-points, spin-polarised, light settings) to 59 s (40 atoms, 72 k-points, spin-polarised) on 16 vCPUs, summing to 7.8 min.", "r²SCAN single point (40 atoms, 16 k-points, light settings): 23 s on 4 vCPUs (AMD EPYC).", "r²SCAN relaxation, 4 runs (40 atoms): from 13 s (12 k-points, spin-polarised, 2 steps) to 34 s (12 k-points, spin-polarised, 7 steps) on 16 vCPUs (AMD EPYC), summing to 1.7 min.", "r²SCAN single point with band energies, 2 runs (40 atoms, 72 k-points, spin-polarised): 1.8 min (bands at 31 k-points) and 2.8 min (bands at 75 k-points) on 16 vCPUs (AMD EPYC).", "Together these used 3.8 vCPU-hours."]}}